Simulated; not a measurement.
{"formula": "PdSi3P2", "space_group": "P1", "property": "Seebeck coefficient against doping and temperature", "of": {"carriers": "holes"}, "method": {"name": "Boltzmann equation at a constant relaxation time, on r²SCAN's bands with spin–orbit coupling", "program": "The DFT code and BoltzTraP2 26.3.1", "known_error": "In our tests on six undoped semimetals at 300 K, it had the wrong sign in four, and missed the measured coefficients by 9 to 177 μV/K. In later tests with the DFT code on ScAs and WSi₂, whose bands overlap by over 1 eV, it had the right signs, and missed their small coefficients by up to 7 μV/K. In our tests on 18 doped crystals with gaps under 1 eV in r²SCAN, it missed 76 measured coefficients by 24 μV/K in the median, and nine in ten by under 100. Our checks add no k-points between the lines that a note describes, so a value can occasionally be off by several times what they show, above all where many bands cross near an edge, as in a supercell."}, "notes": ["The undoped values hang on the gap, and the coefficient above all on the assumption that electrons and holes have the same relaxation time.", "Each mass is that of one parabolic band with as many holes and the same conductivity or Seebeck coefficient. Those are of the holes alone, and count the undoped crystal's own among them.", "The values without an axis are for grains of all orientations side by side. In so low a symmetry the axes are the conductivity's principal ones, which are found anew at each doping and temperature.", "While one sign of carrier conducts, the coefficient depends on how the relaxation time changes with energy, and not on its length. The second set of values has scattering in proportion to the density of states, which in doped crystals missed measurements by more, nearly always falling short, and sometimes had the wrong sign.", "The highest power factor is sought among the dopings of 10¹⁷ to 10²¹ per cm³ that give the coefficient the carriers' own sign, and leave the Fermi level within 0.5 eV of the gap.", "Doping only moves the Fermi level in the static crystal's bands, which is crude at 10²¹ per cm³. Phonon drag and polarons are left out, and whether the crystal can be so doped or so heated isn't calculated."], "caution": "Some of these results are doubtful; see the notes after them.", "structure": {"cell": {"a": 4.85, "b": 5.545, "c": 8.098, "alpha": 91.87, "beta": 93.23, "gamma": 108.1}, "sites": [["Pd", "1a", 0, 0, 0], ["Pd", "1a", 0.1436, 0.2787, 0.4409], ["Si", "1a", 0.2051, 0.736, 0.8371], ["Si", "1a", 0.32, 0.0296, 0.2464], ["Si", "1a", 0.4994, 0.3067, 0.6749], ["Si", "1a", 0.7111, 0.6155, 0.111], ["Si", "1a", 0.8085, 0.2443, 0.1962], ["Si", "1a", 0.8124, 0.8882, 0.5132], ["P", "1a", 0.3404, 0.4058, 0.921], ["P", "1a", 0.4399, 0.6766, 0.3257], ["P", "1a", 0.6425, 0.9798, 0.7578], ["P", "1a", 0.9401, 0.5543, 0.6038]], "relaxed_in": "r²SCAN", "starting_structure": "a calculated one from the Alexandria database"}, "values": {"net_doping_per_cm3": [1e+18, 1e+19, 1e+20, 1e+21], "seebeck_coefficient_microvolt_per_K": {"300 K": [139, 267, 125, 43], "600 K": [0, 115, 201, 84], "900 K": [-23, 12, 192, 117]}, "seebeck_coefficient_with_scattering_by_density_of_states_microvolt_per_K": {"300 K": [-101, 154, 58, -5], "600 K": [-138, -107, 80, 10], "900 K": [-113, -112, -29, 28]}, "seebeck_coefficient_by_axis_microvolt_per_K": {"best conducting": {"300 K": [244, 271, 121, 39], "600 K": [-72, 203, 199, 77], "900 K": [-113, -59, 223, 109]}, "second": {"300 K": [-50, 252, 129, 47], "600 K": [56, -35, 197, 93], "900 K": [91, 88, 118, 127]}, "third": {"300 K": [233, 269, 137, 48], "600 K": [126, 206, 219, 95], "900 K": [-9, 36, 221, 131]}}, "conductivity_over_relaxation_time_1e18_per_ohm_m_s": {"300 K": [0.2, 0.86, 7.8, 48], "600 K": [1.6, 1.7, 6.7, 44], "900 K": [4.3, 4.3, 6.6, 40]}, "conductivity_over_relaxation_time_by_axis_1e18_per_ohm_m_s": {"best conducting": {"300 K": [0.33, 1.7, 15, 85], "600 K": [2.4, 2.6, 13, 79], "900 K": [6.5, 6.1, 11, 70]}, "second": {"300 K": [0.21, 0.59, 5.3, 36], "600 K": [2.0, 1.9, 4.8, 35], "900 K": [5.0, 5.2, 5.8, 32]}, "third": {"300 K": [0.065, 0.31, 2.8, 21], "600 K": [0.45, 0.56, 2.7, 20], "900 K": [1.5, 1.5, 2.7, 19]}}, "undoped_seebeck_coefficient_microvolt_per_K": {"300 K": -29, "600 K": -14, "900 K": -27}, "undoped_seebeck_coefficient_with_scattering_by_density_of_states_microvolt_per_K": {"300 K": -188, "600 K": -140, "900 K": -113}, "undoped_seebeck_coefficient_by_axis_microvolt_per_K": {"best conducting": {"300 K": -62, "600 K": -102, "900 K": -117}, "second": {"300 K": -26, "600 K": 64, "900 K": 89}, "third": {"300 K": 141, "600 K": 114, "900 K": -14}}, "undoped_conductivity_over_relaxation_time_1e18_per_ohm_m_s": {"300 K": 0.2, "600 K": 1.6, "900 K": 4.4}, "undoped_conductivity_over_relaxation_time_by_axis_1e18_per_ohm_m_s": {"best conducting": {"300 K": 0.29, "600 K": 2.4, "900 K": 6.6}, "second": {"300 K": 0.24, "600 K": 2.0, "900 K": 5.0}, "third": {"300 K": 0.053, "600 K": 0.45, "900 K": 1.5}}, "undoped_carriers_of_each_sign_per_cm3": {"300 K": 8.9e+17, "600 K": 8.6e+18, "900 K": 2.7e+19}, "fermi_level_below_the_valence_band_top_eV": {"300 K": [-0.05, 0.0, 0.09, 0.28], "600 K": [-0.09, -0.06, 0.05, 0.26], "900 K": [-0.12, -0.11, -0.01, 0.23]}, "conductivity_mass_in_electron_masses": {"300 K": [0.33, 0.33, 0.36, 0.59], "600 K": [0.4, 0.4, 0.43, 0.63], "900 K": [0.5, 0.5, 0.52, 0.7]}, "seebeck_mass_in_electron_masses": {"300 K": [0.81, 0.84, 1.0, 1.4], "600 K": [1.1, 1.1, 1.1, 1.5], "900 K": [1.2, 1.2, 1.3, 1.5]}, "highest_power_factor_over_relaxation_time_1e10_W_per_m_K2_s": {"300 K": 12, "600 K": 33, "900 K": 56}, "doping_at_that_power_factor_per_cm3": {"300 K": 1e+20, "600 K": 4e+20, "900 K": 7e+20}, "seebeck_coefficient_at_that_power_factor_microvolt_per_K": {"300 K": 119, "600 K": 127, "900 K": 135}, "gap_of_these_bands_eV": 0.1}, "ground_state": {"method": "r²SCAN", "program": "dft", "energy_above_hull_meV_per_atom": 7, "magnetic_order": "none"}, "notes_on_the_results": {"notes": ["The undoped crystal's own electrons and holes change the coefficient by 10 μV/K or more up to 10¹⁸ per cm³ at 300 K, up to 10¹⁹ at 600 K and up to 10²⁰ at 900 K, and the second set's often at heavier doping and lower temperature too. Those values, of which some even have their sign reversed, hang on the gap, and on giving electrons and holes the same relaxation time. r²SCAN usually makes a gap too narrow. HSE06 gives these bands a gap of 0.35 eV.", "The bands have a gap of 0.10 eV, against a gap of 0.11 eV without spin–orbit coupling. A narrow gap or an overlap can change much with the method, and these results with it.", "Within 0.3 eV of their top, the valence bands have maxima at a point near k = (−0.6, 0.36, 0.21) (2 valleys), at a point near k = (0.37, 0.13, 0.42) (2 valleys, in one spin–orbit branch, 0.07 eV lower) and at a point near k = (0.36, 0.13, 0.42) (2 valleys, in one spin–orbit branch, 0.08 eV lower). Here k is in the reciprocal axes of the conventional cell. Valleys with a barrier of under 15 meV between them count as one. Where the coupling parts the spins, a valley that is named for a point may lie beside it. Where two bands cross, the interpolation can make the crossing look like a valley.", "The sums count the calculated bands' states within 1.2 eV of the band edges, with BoltzTraP2's limit on the Fermi function's argument (fd._FD_XMAX) set to 60. For the second set, our script finds the mean squared velocity at each energy in bins of 0.005 meV, on up to eight randomly shifted k-meshes.", "BoltzTraP2 interpolated the bands from 2,582 k-points that symmetry leaves distinct, and misses further points near the edges by about 1 meV. The crystal's lattice planes lie up to 8.1 Å apart, so each k-point near a band edge was put on a line of 16 across the zone, at right angles to those planes. As a check, the sums were repeated with lines of half as many, and with a Fourier series that is smoother from one line to the next, and on a coarser mesh of the interpolated bands, each time with other random shifts. That changes the given tables of Seebeck coefficients and conductivities by 2% or less, with a coefficient's size taken as at least 86 μV/K and at most 500.", "The remaining notes are on the crystal's structure and ground state.", "In r²SCAN, a gap as narrow as this crystal's is often half the real one, or less."]}, "run_times": {"this_property": ["r²SCAN+SOC single point with band energies, 3 runs (12 atoms, 100 k-points): from 37 s (bands at 98 k-points) to 67 s (bands at 311 k-points) on 16 vCPUs (AMD EPYC), summing to 2.7 min.", "r²SCAN+SOC single point with band energies, 8 runs (12 atoms, 100 k-points): from 87 s (bands at 244 k-points) to 2.0 min (bands at 245 k-points) on 16 vCPUs (Intel Xeon), summing to 13 min.", "BoltzTraP2, band interpolation and Boltzmann transport, 4 runs (12 atoms, 12 bands): from 44 s to 83 s (both of those: 2,582 irreducible k-points) on 4 vCPUs, summing to 3.6 min.", "BoltzTraP2, band interpolation and search for valleys (12 atoms, 12 bands, 634 irreducible k-points): 6 s on 4 vCPUs (AMD EPYC).", "Together these used 4.5 vCPU-hours."]}}